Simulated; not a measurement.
{"formula": "NiGaSb", "space_group": "F-43m", "property": "optical response and colour of a metal", "method": {"name": "r²SCAN", "program": "dft", "known_error": "In our tests on 21 metals, its reflectance near 633 nm missed the measured one by 4 percentage points in the median, but by 19 to 28 in copper, TiN and AuAl₂, and in an earlier test by 38 in VN."}, "notes": ["The spectrum is that of independent particles, without local fields or spin–orbit coupling. The free electrons' damping isn't calculated, but taken as 0.1 eV. The transitions between bands are smeared by 0.1 eV, and their lifetimes, which would smooth peaks and dips, are left out.", "A reflectance is a flat surface's at normal incidence, and the colour is that of its mirror reflection in daylight. They and ε are means over polarisations. The film is free-standing and has that mean ε, and the sunlight is AM1.5G. The sphere is far smaller than the wavelength, and a value for a range is a mean over photon energy.", "The lowest plasmon is taken as the first energy at which ε₁ rises through zero with an ε₂ under 2, or under 5 if that zero is sharp. The strongest peak of energy loss can lie far higher. Over 8 eV ε₁ often grazes zero, so the plasmon can be many eV wide, and another zero could have counted. Its energy hasn't been tested against measurement."], "values": {"unscreened_plasma_energy_of_free_electrons_eV": 5.89, "lowest_plasmon_eV": 15.85, "interband_onset_eV": null, "reflectance_percent": {"450 nm": 58, "550 nm": 67, "633 nm": 56, "650 nm": 54}, "permittivity_at_633_nm": {"ε1": 18, "ε2": 30}, "interband_ε2": {"0.5 eV": 18, "0.75 eV": 15, "1 eV": 15, "1.25 eV": 16, "1.5 eV": 16, "2 eV": 33, "3 eV": 16, "5 eV": 11}, "colour_CIELAB": {"L*": 84, "a*": -7, "b*": 5, "C*": 8}, "sunlight_absorbed_by_an_opaque_piece_percent": 41, "daylight_through_a_10_nm_film_percent": 12, "absorption_of_a_small_sphere_in_water_um2_per_um3": {"400 to 700 nm": 11, "700 to 1350 nm": 6.3}, "mean_interband_ε2_from_800_to_2500_nm": 16}, "structure": {"cell": {"a": 5.96}, "sites": [["Ni", "4a", 0, 0, 0], ["Ga", "4c", 0.25, 0.25, 0.25], ["Sb", "4d", 0.75, 0.75, 0.75]], "relaxed_in": "r²SCAN", "starting_structure": "a calculated one from the Open Quantum Materials Database"}, "ground_state": {"method": "r²SCAN", "program": "dft", "energy_above_hull_meV_per_atom": 80, "magnetic_order": "none"}, "notes_on_the_results": {"notes": ["The mean ε₁ first rises through zero at 1.24 eV, but with an ε₂ of 18 that is too damped to count as a plasmon. The lowest zero that is sharp, or has little loss, is the plasmon at 15.85 eV.", "Up to 8 eV, the mean ε₂ of the transitions between bands has local peaks of 43 at 2.1 eV, 17 at 4.0 eV and 6.5 at 6.5 eV. It is already over 1 at 0.3 eV, the lowest energy that is looked at, so no onset is given. A clear window, in which it stays under 1 just above the plasmon, is looked for only where the plasmon lies under 5 eV.", "Between 0.5 and 5 eV, a small sphere of it in water absorbs with its most prominent peak at 3.40 eV, where its cross-section for each volume is 28 μm² per μm³ and ε is −1.1 + 12i. By 5 eV that cross-section has risen further, to 42. The sphere's plasmon needs ε₁ near −3.5 and a small ε₂."]}, "run_times": {"this_property": ["r²SCAN single point with independent-particle optics (3 atoms, 10×10×10 k-mesh, 46 bands, k·p interpolation between the k-points): 23 s on 4 vCPUs (AMD EPYC)."]}}